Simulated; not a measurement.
{"material": "V₃Sn on diamond(001)", "family": "contacts to diamond", "design": {"semiconductor": "diamond", "face": "(001)", "contact": "V3Sn", "termination": null}, "name": "V₃Sn on diamond(001)", "semiconductor": "diamond", "semiconductor_face": "(001)", "contact": "V3Sn", "contact_structure": "relaxed from COD 1540204", "contact_space_group": "Pm-3n", "spin": "none, so any magnetic order is left out", "terminating_element": null, "segregated_element": null, "method": "Periodic cells of alternating semiconductor and contact, each with two interfaces and its own orientation of the contact, which takes the strain. The learned potential PET-MAD chose each cell's endings and arrangement. Our DFT code then relaxed all but the semiconductor's middle in r²SCAN (PAW, 480 eV). A barrier joins r²SCAN's Fermi level to the bulk's HSE06 band edges through the electrostatic potential in that middle, with spin–orbit coupling in the valence edge. It and the interface energy are means of the cell's two interfaces. The interface energy is against the bulk semiconductor and the strained contact, whose strain energy is the learned potential's, at the chemical potentials given, which are in the middle of any range that is left free, and against the pure element for any added atoms. That with no reservoir has each cell at the potentials that favour it least, of those that the two crystals allow. A relaxation has settled once its forces are under 0.12 eV/Å and the next step promises under 0.03 eV, or once they are under 0.35 eV/Å and two steps have gained under 0.03 eV.", "check_against_measurements": {"summary": "This method failed its comparison with measurements on such contacts. Against published hole barriers of 38 contacts on bare or terminated diamond, it was 0.62 eV off (root mean square), and 0.31 eV too high on average. The difference between two contacts or terminations was 0.66 eV off, which ties with the 0.67 eV of predicting none. Compounds and interface energies are unchecked. That comparison came before terminated faces were made to keep their order, and a rerun of most of those cases was no better. The calculated gap is 5.30 eV, against a measured 5.47 (as quoted by Baumann and Nemanich, Journal of Applied Physics 83, 2072, 1998). So these values are this method's, and aren't known to be a real contact's.", "properties": {}}, "notes": ["with one cell, the barrier is that of the arrangement found, and another search could give a different one", "every interface is clean and at 0 K; the search lets the outer 3 to 4 Å of each crystal mix, which for a reactive metal can take up most or all of the contact, as that may be only 11 Å thick", "the search is short and can miss the lowest arrangement, and the barriers have no image lowering or band bending", "the k-mesh is shifted to leave out the zone's centre, so states at a band's very edge aren't sampled; a negative barrier means that the Fermi level lies in the band, and its size is rough", "VASP supplied the band edges' small steps from the k-mesh to the true extrema, and the spin–orbit shift"], "electron_barrier_eV": 3.77, "hole_barrier_eV": 1.53, "hse06_band_gap_eV": 5.3, "interface_energy_J_per_m2": 3.04, "interface_energy_with_no_reservoir_J_per_m2": 3.07, "values_are": "means over the cells", "cells_without_a_result": 0, "barrier_standard_error_eV": 0.14, "barrier_standard_error_is": "from the 0.14 eV by which such a contact's cells usually scatter", "chemical_potentials_against_the_elements_eV": {"C": 0.0, "V": -0.09, "Sn": -0.27}, "cells": [{"contact_face": "(100)", "contact_strains_percent": [2.0, 2.0], "area_angstrom2": 25.4, "formula": "C80Sn5V16", "electron_barrier_eV": 3.77, "hole_barrier_eV": 1.53, "interface_energy_J_per_m2": 3.04, "k_mesh": [6, 6, 1], "largest_force_eV_per_angstrom": 0.334, "relaxation_settled": true, "thickest_mixed_layer_angstrom": 0.0, "contact_atoms": 21, "contact_atoms_over_3.6_angstrom_from_the_semiconductors": 13, "structure_from_the_learned_potential": {"lattice_angstrom": [[5.035, 0.0, 0.0], [0.0, 5.035, 0.0], [-1.267, 2.511, 30.951]], "species": ["V", "Sn", "V", "V", "V", "C", "C", "C", "C", "C", "C", "C", "C", "C", "C", "C", "C", "C", "C", "C", "C", "C", "C", "C", "C", "C", "C", "C", "C", "C", "C", "C", "C", "C", "C", "C", "C", "C", "C", "C", "C", "C", "C", "C", "C", "C", "C", "C", "C", "C", "C", "C", "C", "C", "C", "C", "C", "C", "C", "C", "C", "C", "C", "C", "C", "C", "C", "C", "C", "C", "C", "C", "C", "C", "C", "C", "C", "C", "C", "C", "C", "C", "C", "C", "C", "V", "V", "V", "Sn", "V", "V", "V", "Sn", "V", "Sn", "V", "V", "V", "V", "V", "Sn"], "cartesian_positions_angstrom": [[2.527, 2.52, -12.205], [2.528, 5.039, -11.164], [0.006, 3.636, -10.847], [0.01, 1.399, -10.842], [2.527, 2.522, -9.872], [0.865, 3.763, -8.859], [0.867, 1.276, -8.858], [4.177, 3.763, -8.858], [4.177, 1.275, -8.855], [1.176, 5.038, -8.061], [3.862, 0.003, -8.058], [1.178, 2.52, -8.005], [3.867, 2.52, -8.004], [2.517, 5.05, -7.218], [2.524, 2.528, -7.162], [5.038, 5.044, -7.053], [5.041, 2.521, -7.019], [2.52, 1.266, -6.268], [2.521, 3.795, -6.274], [5.039, 3.789, -6.187], [0.004, 1.26, -6.18], [3.767, 1.263, -5.336], [3.77, 3.786, -5.34], [1.272, 3.786, -5.341], [1.272, 1.263, -5.333], [1.269, 2.526, -4.449], [3.766, 5.04, -4.45], [3.767, 2.527, -4.447], [1.27, 0.005, -4.448], [2.518, 2.518, -3.561], [2.518, 0.0, -3.561], [0.0, 2.518, -3.561], [0.0, 0.0, -3.561], [2.518, 3.777, -2.67], [2.518, 1.259, -2.67], [0.0, 3.777, -2.67], [0.0, 1.259, -2.67], [3.777, 1.259, -1.78], [3.777, 3.777, -1.78], [1.259, 1.259, -1.78], [1.259, 3.777, -1.78], [3.777, 2.518, -0.89], [3.777, 5.036, -0.89], [1.259, 2.518, -0.89], [1.259, 5.036, -0.89], [0.0, 0.0, 0.0], [0.0, 2.518, 0.0], [2.518, 0.0, 0.0], [2.518, 2.518, 0.0], [0.0, 1.259, 0.89], [0.0, 3.777, 0.89], [2.518, 1.259, 0.89], [2.518, 3.777, 0.89], [1.259, 3.777, 1.78], [1.259, 1.259, 1.78], [3.777, 3.777, 1.78], [3.777, 1.259, 1.78], [1.259, 0.0, 2.67], [1.259, 2.518, 2.67], [3.777, 0.0, 2.67], [3.777, 2.518, 2.67], [2.518, 2.518, 3.561], [2.518, 0.0, 3.561], [5.036, 2.518, 3.561], [5.036, 0.0, 3.561], [5.038, 1.262, 4.45], [0.004, 3.773, 4.45], [2.509, 3.771, 4.444], [2.51, 1.265, 4.447], [3.771, 1.267, 5.296], [3.771, 3.771, 5.295], [1.259, 3.772, 5.376], [1.258, 1.26, 5.383], [3.776, 0.002, 6.126], [3.77, 2.52, 6.166], [1.255, 5.031, 6.276], [1.259, 2.521, 6.323], [2.603, 0.001, 7.112], [4.947, -0.002, 7.114], [4.95, 2.522, 7.166], [2.596, 2.515, 7.172], [4.628, 3.793, 7.968], [2.906, 3.791, 7.968], [2.911, 1.243, 7.97], [4.634, 1.245, 7.969], [1.263, -0.002, 8.989], [3.774, 3.914, 9.956], [3.773, 1.115, 9.959], [1.257, 2.512, 10.283], [1.259, 5.028, 11.318], [2.548, 2.508, 12.669], [5.006, 2.509, 12.665], [3.777, 5.025, 12.564], [1.259, 5.028, 13.831], [1.254, 2.509, 15.036], [3.77, 1.294, 15.034], [3.77, 3.724, 15.036], [1.26, 5.027, 16.241], [2.55, 2.51, 17.403], [5.007, 2.512, 17.407], [3.778, 5.027, 17.502]]}, "structure_relaxed_in_r2scan": {"lattice_angstrom": [[5.035, 0.0, 0.0], [0.0, 5.035, 0.0], [-1.253, 2.527, 31.0]], "species": ["V", "Sn", "V", "V", "V", "C", "C", "C", "C", "C", "C", "C", "C", "C", "C", "C", "C", "C", "C", "C", "C", "C", "C", "C", "C", "C", "C", "C", "C", "C", "C", "C", "C", "C", "C", "C", "C", "C", "C", "C", "C", "C", "C", "C", "C", "C", "C", "C", "C", "C", "C", "C", "C", "C", "C", "C", "C", "C", "C", "C", "C", "C", "C", "C", "C", "C", "C", "C", "C", "C", "C", "C", "C", "C", "C", "C", "C", "C", "C", "C", "C", "C", "C", "C", "C", "V", "V", "V", "Sn", "V", "V", "V", "Sn", "V", "Sn", "V", "V", "V", "V", "V", "Sn"], "cartesian_positions_angstrom": [[2.513, 2.512, -12.205], [2.512, 5.03, -11.181], [-0.006, 3.603, -10.908], [-0.006, 1.423, -10.906], [2.512, 2.513, -9.923], [0.819, 3.754, -8.865], [0.818, 1.275, -8.861], [4.204, 3.754, -8.866], [4.203, 1.268, -8.865], [1.16, 5.031, -8.067], [3.865, -0.007, -8.063], [1.155, 2.516, -8.001], [3.873, 2.512, -8.006], [2.511, 5.036, -7.242], [2.516, 2.508, -7.189], [5.032, 5.04, -7.056], [5.029, 2.514, -7.014], [2.514, 1.246, -6.285], [2.515, 3.78, -6.297], [5.034, 3.783, -6.191], [-0.004, 1.253, -6.179], [3.76, 1.258, -5.341], [3.762, 3.78, -5.354], [1.27, 3.781, -5.352], [1.268, 1.254, -5.341], [1.272, 2.521, -4.455], [3.763, 5.032, -4.454], [3.764, 2.524, -4.454], [1.272, -0.005, -4.452], [2.518, 2.518, -3.561], [2.518, 0.0, -3.561], [0.0, 2.518, -3.561], [0.0, 0.0, -3.561], [2.518, 3.777, -2.67], [2.518, 1.259, -2.67], [0.0, 3.777, -2.67], [0.0, 1.259, -2.67], [3.777, 1.259, -1.78], [3.777, 3.777, -1.78], [1.259, 1.259, -1.78], [1.259, 3.777, -1.78], [3.777, 2.518, -0.89], [3.777, 5.036, -0.89], [1.259, 2.518, -0.89], [1.259, 5.036, -0.89], [0.0, 0.0, 0.0], [0.0, 2.518, 0.0], [2.518, 0.0, 0.0], [2.518, 2.518, 0.0], [0.0, 1.259, 0.89], [0.0, 3.777, 0.89], [2.518, 1.259, 0.89], [2.518, 3.777, 0.89], [1.259, 3.777, 1.78], [1.259, 1.259, 1.78], [3.777, 3.777, 1.78], [3.777, 1.259, 1.78], [1.259, 0.0, 2.67], [1.259, 2.518, 2.67], [3.777, 0.0, 2.67], [3.777, 2.518, 2.67], [2.518, 2.518, 3.561], [2.518, 0.0, 3.561], [5.036, 2.518, 3.561], [5.036, 0.0, 3.561], [5.042, 1.264, 4.449], [0.01, 3.77, 4.447], [2.51, 3.772, 4.451], [2.515, 1.263, 4.45], [3.779, 1.268, 5.297], [3.779, 3.773, 5.295], [1.257, 3.777, 5.39], [1.26, 1.27, 5.388], [3.776, 0.003, 6.122], [3.776, 2.52, 6.17], [1.258, 5.041, 6.292], [1.258, 2.524, 6.34], [2.616, 0.008, 7.107], [4.936, -0.0, 7.108], [4.946, 2.514, 7.175], [2.606, 2.523, 7.176], [4.607, 3.794, 7.971], [2.954, 3.802, 7.968], [2.953, 1.246, 7.971], [4.604, 1.239, 7.972], [1.261, 0.002, 9.028], [3.778, 3.948, 10.012], [3.778, 1.091, 10.014], [1.261, 2.52, 10.286], [1.26, 5.038, 11.31], [2.543, 2.518, 12.667], [5.013, 2.518, 12.666], [3.778, 5.035, 12.585], [1.26, 5.038, 13.828], [1.26, 2.52, 15.053], [3.777, 1.336, 15.05], [3.778, 3.705, 15.055], [1.26, 5.039, 16.277], [2.542, 2.523, 17.439], [5.012, 2.523, 17.438], [3.777, 5.041, 17.52]]}}], "run_times": ["structure search with the learned potential PET-MAD (101 atoms): 630 s on 16 vCPUs (AMD EPYC).", "r²SCAN relaxation in our DFT code (101 atoms): 411 s on 16 vCPUs (Intel Xeon).", "r²SCAN single point in our DFT code (101 atoms): 484 s on 16 vCPUs (Intel Xeon)."]}